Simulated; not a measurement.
{"formula": "Y2O2Te", "space_group": "I4/mmm", "property": "relaxed structure and formation energy", "method": {"name": "r²SCAN", "program": "dft", "known_error": "On oxides and halides in our tests, it missed measured formation enthalpies by 0.07 eV per atom and volumes by 1% on average. Its competing phases and elements may have used one too. Put on one zero, their energies agreed within 0.13 meV per atom in nine of ten, but about one magnetic run in fifty ended in another state."}, "notes": ["The values with spin–orbit coupling rest on a further run, with no atom moved. All the others leave it out.", "The hull is built from a list of measured and predicted phases of these elements, in the same method. Most of those were relaxed by a learned potential and then loosely by DFT, which in a few left the potential's cell as it was.", "In our tests the cohesive energies of 22 transition metals missed by 0.4 eV per atom on average, and a compound carries its elements' errors in proportion.", "The formation energy is relative to hcp Y (ferromagnetic in r²SCAN, unlike the real metal; the moments lower that metal by about 40 meV per Y atom), O₂ molecules and trigonal Te.", "The relaxed crystal is itself among the listed phases, one from the Materials Project.", "The gap in r²SCAN is typically 20 to 30% too narrow, by our tests."], "caution": "Some of these results are doubtful; see the notes after them.", "values": {"formation_energy_eV_per_atom": -3.255, "energy_above_hull_meV_per_atom": 0, "cohesive_energy_eV_per_atom": 6.49, "band_gap_eV": 1.44, "gap_is_direct": false, "least_direct_gap_eV": 2.77, "density_g_per_cm3": 5.84, "volume_Å3_per_atom": 19.19, "magnetic_order": "none", "formation_energy_with_spin_orbit_eV_per_atom": -3.252, "band_gap_with_spin_orbit_eV": 1.42, "least_direct_gap_with_spin_orbit_eV": 2.52, "dimensions_of_bonding": 3, "is_polar": false, "nearest_neighbours_Å": {"Y–O": 2.24, "Y–Te": 3.44}, "neighbours": {"Y": "4 O at 2.24 Å and 4 Te at 3.44 Å [YO₄Te₄ square antiprism]", "O": "4 Y at 2.24 Å", "Te": "8 Y at 3.44 Å"}, "shortest_distances_of_other_pairs_Å": {"Y–Y": 3.52}, "lowest_mixture_of_other_formulas": [{"formula": "Y2O3", "space_group": "Ia-3", "share_of_atoms": 0.667, "formation_energy_eV_per_atom": -3.871, "structure_is_from": "the Materials Project"}, {"formula": "Y2Te3", "space_group": "Fddd", "share_of_atoms": 0.333, "formation_energy_eV_per_atom": -1.698, "structure_is_from": "the Materials Project"}], "energy_above_that_mixture_meV_per_atom": -108}, "structure": {"cell": {"a": 3.924, "c": 12.464}, "sites": [["Y", "4e", 0, 0, 0.3367], ["O", "4d", 0, 0.5, 0.25], ["Te", "2a", 0, 0, 0]], "relaxed_in": "r²SCAN", "before_relaxation": {"source": "a calculated one from the Materials Project", "space_group": "I4/mmm", "cell": {"a": 3.924, "c": 12.454}, "sites": [["Y", "4e", 0, 0, 0.3368], ["O", "4d", 0, 0.5, 0.25], ["Te", "2a", 0, 0, 0]]}}, "notes_on_the_results": {"notes": ["A learned potential took the relaxation's first steps, and DFT finished it. Its relaxation looked for no distortion of lower symmetry, except any that an order of spins or orbitals brings. A separate calculation of its harmonic phonons, in the same method, gave an imaginary mode. That may mean that the crystal would distort at 0 K. These values are for the structure as given.", "Through its 4 O and 4 Te, Y shares faces with 5 Y, edges with 8 Y, and corners with 8 Y.", "Learned potentials relaxed some other structures of this formula and put them higher, and DFT didn't calculate them. The nearest are in space groups P6_3/mmc and P-3m1, and are estimated to lie about 80 and 85 meV per atom higher.", "No moments survive from a start with parallel spins.", "The band gap is indirect, from a point near k = (0.43, 0, 0) to the zone-boundary point k = (0.5, 0.5, 0). The least direct gap lies at the zone-boundary point k = (0, 0, 1). Here k is in the reciprocal axes of the conventional cell."]}, "run_times": {"relaxation_and_ground_state": ["The learned potential PET-MAD, first guess at the structure, which DFT may not use (5 atoms): 12 s on 4 vCPUs (Intel Xeon).", "r²SCAN single point, 3 runs (5 atoms): from 3 s (75 k-points) to 4 s (400 k-points) on 4 vCPUs, summing to 11 s.", "r²SCAN relaxation (5 atoms, 100 k-points, 6 steps): 7 s on 4 vCPUs (Intel Xeon 6975P-C).", "r²SCAN single point with band energies, 3 runs (5 atoms, 100 k-points): from 4 s (bands at 29 k-points) to 17 s (bands at 61 k-points) on 4 vCPUs, summing to 25 s.", "r²SCAN+SOC single point with band energies (5 atoms, 75 k-points, bands at 10 k-points): 5 s on 4 vCPUs (Intel Xeon 6975P-C).", "Together these used 4.0 vCPU-minutes."]}}